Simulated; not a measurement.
{"formula": "Sr3Au2In3", "space_group": "Cmcm", "property": "electric field gradients and quadrupole couplings", "method": {"name": "r²SCAN", "program": "dft", "known_error": "These runs use's own PAW data, which differ from the ground state's."}, "notes": ["The gradients are for atoms at rest. Vzz is the tensor's principal value of largest size. A coupling is the size of eQVzz/h, for the isotope's tabulated quadrupole moment Q (Stone, IAEA, INDC(NDS)-0833, 2021). A site's number counts its element's sites in the structure's order.", "Spin–orbit coupling is left out, which can move the gradients at and beside Au and In. In our tests it moved some heavy elements' by next to nothing, and Bi's in Bi₂Se₃ by over half."], "caution": "Some of these results are doubtful; see the notes after them.", "structure": {"cell": {"a": 4.868, "b": 11.341, "c": 16.677}, "sites": [["Sr", "4c", 0, 0.1366, 0.25], ["Sr", "8f", 0, 0.4215, 0.1086], ["Au", "8f", 0, 0.2894, 0.6058], ["In", "4c", 0, 0.8399, 0.25], ["In", "8f", 0, 0.133, 0.0367]], "relaxed_in": "r²SCAN", "starting_structure": "a calculated one from the Alexandria database"}, "values": {"sites": {"Sr1": {"Vzz_1e21_V_per_m2": 1.94, "asymmetry": 0.59, "isotope": "87Sr", "quadrupole_coupling_size_MHz": 14.3, "highest_NQR_line_MHz": 2.32}, "Sr2": {"Vzz_1e21_V_per_m2": 2.52, "asymmetry": 0.15, "isotope": "87Sr", "quadrupole_coupling_size_MHz": 18.6, "highest_NQR_line_MHz": 3.1}, "Au": {"Vzz_1e21_V_per_m2": 19.9, "asymmetry": 0.12, "Vzz_axis": "at 80° to its shortest bond (to In)", "isotope": "197Au", "quadrupole_coupling_size_MHz": 264, "highest_NQR_line_MHz": 132}, "In1": {"Vzz_1e21_V_per_m2": -3.39, "asymmetry": 0.18, "isotope": "115In", "quadrupole_coupling_size_MHz": 63.2, "highest_NQR_line_MHz": 10.5}, "In2": {"Vzz_1e21_V_per_m2": 8.49, "asymmetry": 0.87, "isotope": "115In", "quadrupole_coupling_size_MHz": 159, "highest_NQR_line_MHz": 24.7}}}, "ground_state": {"method": "r²SCAN", "program": "dft", "energy_above_hull_meV_per_atom": 52, "magnetic_order": "none"}, "notes_on_the_results": {"notes": ["Among the atoms of Au, Vzz lies along 2 different directions.", "By Löwdin's projections in the DFT code, Au's d orbitals hold 9.63 electrons, and dxy + dx²−y² − (dxz + dyz)/2 − dz² is −0.02, with z along the axis of Vzz. These counts move charge from anions to cations, so they compare only between sites with like neighbours, and to about 0.03 electron. A positive imbalance makes Vzz more positive, but uneven p orbitals, which aren't counted, often outweigh it.", "The gradient at Au is less sure than the known error says. Those of linear gold(I) were 11 to 38% too small, and those of square-planar gold(III) up to 1.9 mm/s off, most of all where the measured one is near zero.", "At Sr1, Sr2, In1 and In2, a coarser mesh of k-points may change the gradient by up to a quarter, or by 0.04 × 10²¹ V/m² where it is small.", "Where the asymmetry is near 1, Vzz's sign and axis say little."]}, "run_times": {"this_property": ["r²SCAN single point with electric field gradients (16 atoms, 480 k-points): 1.7 min on 4 vCPUs (Intel Xeon).", "r²SCAN single point with electric field gradients on a coarser k-mesh as a check (16 atoms, 240 k-points): 95 s on 4 vCPUs (Intel Xeon).", "r²SCAN single point (16 atoms, 240 k-points): 17 s on 16 vCPUs (AMD EPYC).", "Together these used 18 vCPU-minutes."]}}